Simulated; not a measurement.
{"formula": "LiNb10O18", "space_group": "P2_1/c", "property": "vacancy", "of": {"defect": "O vacancy", "charge": 0}, "method": {"name": "r²SCAN supercell, relaxed in a fixed cell", "program": "dft", "known_error": "In 25 pure metals the vacancy's energy was 0.3 eV from the measured one on average and up to 1.1 eV off, and O's in twelve oxides 0.8 eV and up to 1.9; no alloy or metallic compound was checked, and of magnetic compounds only two oxides, whose O vacancies were 0.3 and 0.9 eV too high."}, "notes": ["An element's sites are numbered in the order in which the structure lists them."], "caution": "The crystal's structure or ground state is in some doubt; see the notes after the results.", "structure": {"cell": {"a": 7.895, "b": 9.393, "c": 10.229, "beta": 110.25}, "sites": [["Li", "2a", 0, 0, 0], ["Nb", "4e", 0.0065, 0.1154, 0.6704], ["Nb", "4e", 0.1762, 0.6259, 0.1252], ["Nb", "4e", 0.1979, 0.1251, 0.4823], ["Nb", "4e", 0.3927, 0.1104, 0.2695], ["Nb", "4e", 0.3856, 0.6388, 0.4414], ["O", "4e", 0.0118, 0.2391, 0.85], ["O", "4e", 0.1913, 0.7449, 0.4637], ["O", "4e", 0.2012, 0.0021, 0.3001], ["O", "4e", 0.1947, 0.5145, 0.3062], ["O", "4e", 0.2038, 0.2461, 0.1455], ["O", "4e", 0.4102, 0.0087, 0.0916], ["O", "4e", 0.3975, 0.5034, 0.1114], ["O", "4e", 0.4126, 0.7292, 0.2793], ["O", "4e", 0.4218, 0.2377, 0.4291]], "relaxed_in": "r²SCAN", "starting_structure": "a calculated one from the Materials Project"}, "values": {"formation_energy_with_its_atom_put_in_its_element_eV": null, "element_as": null, "change_of_net_moment_muB": null}, "ground_state": {"method": "r²SCAN", "program": "dft", "energy_above_hull_meV_per_atom": 32, "magnetic_order": "none", "kind_of_order_is_decided_in_this_method": false}, "notes_on_the_results": {"notes": ["Its energy isn't settled. Of the 72 atoms over 5.0 Å away, it moves 2 by more than the 0.5 Å that is allowed. The largest such move is Li's 1.51 Å, so the supercell may be too small for it, or the crystal unstable. The crystal itself has a lower form, into which the defect lets it relax. With the atom put back, the supercell of 116 atoms relaxes to 18 meV per atom under the crystal, or 2.13 eV in all. There Li has moved furthest, by 1.47 Å, and to within 0.1 Å the space group is P1. In a supercell of 116 atoms that repeats every 10.5 Å, the calculation gave 5.16 eV for the vacancy on O8, against O₂ molecules. The vacancy is set against the supercell relaxed without it, which lies 2.13 eV under the undistorted crystal. A lone vacancy's energy in this crystal may be very different, so nothing here counts as a value. A learned potential (PET-OMat) finds the crystal itself ready to distort, as DFT does, so DFT started from the undistorted crystal. Other minima weren't looked for, and one may be lower.", "The remaining notes are on the crystal's structure and ground state.", "The magnetic order is undecided, since the lowest states are too close to rank with confidence.", "The ground state's Fermi level lies about 0.3 eV above a gap of about 0.4 eV, with 2 electrons between them for every 58 atoms."]}, "run_times": {"this_property": ["Choice of a supercell: 2 s on 16 vCPUs (AMD EPYC).", "The learned potential PET-OMat, relaxations of a supercell with a vacancy (115 atoms, 9 defect positions): 2.9 min on 16 vCPUs (AMD EPYC).", "r²SCAN relaxation in a fixed cell, 8 runs (12 k-points): from 8 s (115 atoms, 12 steps) to 13 s (115 atoms, spin-polarised, 7 steps) on one H100 GPU, summing to 80 s.", "r²SCAN relaxation in a fixed cell, 8 runs (115 atoms, 12 k-points): from 3.1 min (14 steps) to 12 min (15 steps) on 16 vCPUs, summing to 51 min.", "r²SCAN single point, 10 runs: from 6 s (115 atoms, 12 k-points, spin-polarised) to 13 s (116 atoms, 96 k-points) on one H100 GPU, summing to 82 s.", "r²SCAN single point, 13 runs: from 59 s (58 atoms, 192 k-points) to 9.3 min (115 atoms, 96 k-points) on 16 vCPUs, summing to 49 min.", "r²SCAN single point (58 atoms, 24 k-points): 40 s on 4 vCPUs (Intel Xeon 6975P-C).", "Together these used 28 vCPU-hours and 2.7 min of an H100.", "Its runs, timed or not, include those on the perfect crystal, but not any shared ones behind its element's energy."]}}